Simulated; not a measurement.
{"formula": "IrCuGa4", "space_group": "I4_1/amd", "property": "Mössbauer parameters", "of": {"nucleus": "193Ir"}, "method": {"name": "r²SCAN", "program": "our DFT code", "known_error": "In our tests its isomer shifts missed 7 measured ones by 0.12 mm/s on average, of a range of 2.5, but none was in an alloy."}, "notes": ["The parameters are for atoms at rest. They are calculated with harder PAW data than usual. Velocities are for the γ ray of 73 keV. The splitting has the sign of eQVzz, for the ground level's tabulated quadrupole moment Q of +751 mb (Stone, IAEA, INDC(NDS)-0833, 2021).", "The isomer shift is against Ir metal, from the density at the nucleus by a straight line that is fitted to the measured shifts of 7 sites. So few sites make the known error itself unsure, and five of them are complex ions, which we calculated in salts of our own choice. We have compared this nucleus's splitting with measurement in only one oxide, where they agreed.", "Spin–orbit coupling is left out, which can move the gradients at and beside Ir. In our tests it moved some heavy elements' by next to nothing, and Bi's in Bi₂Se₃ by over half.", "In our repeats, our DFT code's and VASP's largest splittings of this nucleus differed by over a quarter in 8 of 34 crystals."], "values": {"sites": {"Ir": {"isomer_shift_mm_per_s": 0.69}}}, "structure": {"origin_choice": 2, "cell": {"a": 5.778, "c": 11.828}, "sites": [["Ir", "4a", 0, 0.75, 0.125], ["Cu", "4b", 0, 0.25, 0.375], ["Ga", "16f", 0.2537, 0, 0]], "relaxed_in": "r²SCAN", "starting_structure": "a calculated one from the Alexandria database"}, "ground_state": {"method": "r²SCAN", "program": "our DFT code", "energy_above_hull_meV_per_atom": 39, "magnetic_order": "none"}, "notes_on_the_results": {"notes": ["At Ir the calculation gives a quadrupole splitting of 0.00 mm/s, from Vzz = −0.014 along c and η = 0 (a coarser mesh of k-points changes it by 0.09 mm/s), with Vzz in 10²¹ V/m². The mesh changes the quadrupole splitting by more than its size, so it isn't given as a value.", "By Löwdin's projections, Ir's d orbitals hold 8.17 electrons, and dxy + dx²−y² − (dxz + dyz)/2 − dz² is 0.00, with z along the axis of Vzz. These counts move charge from anions to cations, so they compare only between sites with like neighbours, and to about 0.03 electron. A positive imbalance makes Vzz more positive, but uneven p orbitals, which aren't counted, often outweigh it."]}, "run_times": {"this_property": ["Our DFT code, r²SCAN single point with electric field gradients (12 atoms, 972 k-points, 800 eV cutoff): 32 s on 16 vCPUs (AMD EPYC).", "Our DFT code, r²SCAN single point with electric field gradients (12 atoms, 432 k-points, 800 eV cutoff): 78 s on 4 vCPUs (Intel Xeon).", "Our DFT code, r²SCAN single point (12 atoms, 432 k-points): 38 s on 4 vCPUs (Intel Xeon).", "Together these used 16 vCPU-minutes."]}}